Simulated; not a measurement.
{"formula": "Ti5Ru6Sn", "space_group": "Immm", "property": "electric field gradients and quadrupole couplings", "method": {"name": "r²SCAN", "program": "dft", "known_error": "In our tests on 74 crystals, 83 quadrupole couplings of various elements lay typically 10% from the measured ones, and within 25% four times in five, though small ones can be far off."}, "notes": ["The gradients are for atoms at rest. Vzz is the tensor's principal value of largest size. A coupling is the size of eQVzz/h, for the isotope's tabulated quadrupole moment Q (Stone, IAEA, INDC(NDS)-0833, 2021). A site's number counts its element's sites in the structure's order.", "Spin–orbit coupling is left out, which can move the gradients at and beside Sn. In our tests it moved some heavy elements' by next to nothing, and Bi's in Bi₂Se₃ by over half."], "caution": "Some of these results are doubtful; see the notes after them.", "values": {"sites": {"Ti1": {"Vzz_1e21_V_per_m2": 2.86, "asymmetry": 0.92, "Vzz_axis": "along b", "isotope": "49Ti", "quadrupole_coupling_size_MHz": 17.1, "highest_NQR_line_MHz": 3.32}, "Ti2": {"Vzz_1e21_V_per_m2": 1.27, "asymmetry": 0.84, "Vzz_axis": "along a", "isotope": "49Ti", "quadrupole_coupling_size_MHz": 7.59, "highest_NQR_line_MHz": 1.5}, "Ti3": {"Vzz_1e21_V_per_m2": 0.1, "asymmetry": 0.35, "Vzz_axis": "along b", "isotope": "49Ti", "quadrupole_coupling_size_MHz": 0.59, "highest_NQR_line_MHz": 0.125}, "Ru1": {"Vzz_1e21_V_per_m2": 1.56, "asymmetry": 0.14, "isotope": "101Ru", "quadrupole_coupling_size_MHz": 17.3, "highest_NQR_line_MHz": 5.18}, "Ru2": {"Vzz_1e21_V_per_m2": -0.43, "asymmetry": 0.38, "isotope": "101Ru", "quadrupole_coupling_size_MHz": 4.76, "highest_NQR_line_MHz": 1.39}, "Sn": {"Vzz_1e21_V_per_m2": -2.26, "asymmetry": 0.67}}}, "structure": {"cell": {"a": 4.365, "b": 6.187, "c": 13.102}, "sites": [["Ti", "2a", 0, 0, 0], ["Ti", "4i", 0, 0, 0.3351], ["Ti", "4j", 0.5, 0, 0.1679], ["Ru", "4h", 0, 0.2606, 0.5], ["Ru", "8l", 0, 0.2448, 0.1702], ["Sn", "2d", 0.5, 0, 0.5]], "relaxed_in": "r²SCAN", "starting_structure": "a guess, made by putting other elements into another crystal's structure, and relaxing or resizing it with learned potentials"}, "ground_state": {"method": "r²SCAN", "program": "dft", "energy_above_hull_meV_per_atom": 8, "magnetic_order": "none"}, "notes_on_the_results": {"notes": ["At Ti3, a coarser mesh of k-points changes the gradient by 31%.", "At Ru1, Ru2 and Sn, a coarser mesh of k-points may change the gradient by up to a quarter, or by 0.04 × 10²¹ V/m² where it is small.", "Where the asymmetry is near 1, Vzz's sign and axis say little."]}, "run_times": {"this_property": ["r²SCAN single point with electric field gradients (12 atoms, 1,125 k-points): 16 s on 16 vCPUs (AMD EPYC).", "r²SCAN single point with electric field gradients (12 atoms, 480 k-points): 34 s on 4 vCPUs (AMD EPYC).", "Together these used 6.5 vCPU-minutes."]}}